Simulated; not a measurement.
{"film": "amorphous Ga–Zn oxide (Ga:Zn = 1:1)", "defect": "two H in an oxygen vacancy", "method": "Plane-wave PAW DFT in VASP 6.6.1, with the potentials In_d, Ga_d_GW, Zn, O and H, at 450 eV, in a periodic amorphous cell of about 72 metal atoms, made self-consistent at the one k-point (¼, ¼, ¼). Each run begins with a rough one in PBEsol, which in a charged cell gives a BRMIX warning, as it starts from neutral atoms. Every run is a single point at a structure that r²SCAN relaxed in our DFT code, in a cell that a learned potential had quenched. A defect's structure is a minimum from a search about one site. It needn't be the lowest there, nor its charge the stable one. The cell has one defect for about 100 O, and a uniform background cancels any charge. Its O are matched to the perfect film's by the least movement, which also names any vacant site, and a distance from the defect is from the nearest of that site and its H. r²SCAN and LAK are meta-GGAs, and HSE06 is a screened hybrid. A shift is a core electron's binding energy, as XPS sees it, less its element's mean in the perfect cell. An initial-state shift has no hole, and is that of the depth of r²SCAN's 1s level, for the metals too. A shift with the hole comes from the cost in total energy of taking an electron from one atom's O 1s, In 3d, Ga 2p or Zn 2p shell and out of the cell, while the valence electrons relax, without spin, and the atoms and the other core electrons are held. That cost less the 1s level's depth is set against its mean over eight O, or two atoms of that metal, drawn at random from the perfect cell, and the difference is added to the initial-state shift. A defect's cell is aligned with the perfect one on the levels of the half of the atoms that lie furthest from the defect. The atoms described are any hydroxyl's O, the nearest metal to any H on metal and, where electrons are trapped, the nearby metal or pair of metals whose spheres gain most s electrons in r²SCAN. Beside an H, those must also match the metals that hold the electrons in our DFT code. If that leaves no O or no metal, the most changed one is added, which is that within 4 Å whose 1s level the defect moves most, up or down. In, Ga and Zn count as bonded to O within 2.65, 2.35 and 2.5 Å, and to H within 2.45, 2.2 and 2.25, and H to O within 1.3.", "film's_making": "The film is modelled by 8 cubic, periodic and stoichiometric cells of 162 atoms, with no surface and no hydrogen of their own. A learned potential cooled each from a melt, at 10 K/ps from 1,900 to 700 K, at no pressure. r²SCAN relaxed the cells to zero pressure, though a cube keeps a shear stress of about 1 GPa, and aged them: it put a vacancy (neutral, and +2) or a proton at each O, or a hydride beside each metal atom, relaxed, undid that and relaxed again, and kept any form that was over 0.04 eV lower with no O–O or metal–metal bond. A wider search can still find lower ones. A sputtered or ALD film isn't made so, and its structure may differ.", "known_errors": "An initial-state shift can have the wrong sign beside a defect: in our first 450 or so defects, r²SCAN's hole added 0.4 to 1.0 eV at a hydroxyl, and took 0.3 to 1.0 eV from a metal with trapped electrons, 0.2 ± 0.1 from a hydride's metal and 0.1 ± 0.2 from an O beside a vacancy. Beside a charged defect that was alone, with no free carriers, the shifts would be roughly 0.2 eV higher for each positive charge and lower for each negative one, which can be 100% of them, and that isn't added. The few drawn atoms leave the zero of the shifts with a hole unsure by about 0.04 eV, or 8% of a shift of 0.5 eV. In five defects' cells, a cutoff of 600 eV or four k-points moved r²SCAN's shifts by at most 0.01 eV, or 2% of their mean size. Between gases, such shifts were within about 5% of those of PySCF with all electrons, though each metal had only two or three gases. No larger cell was tried, and no second code has repeated a film.", "lab_check": "Against hydroxyls' measured O 1s shifts in eight crystalline hydroxides and oxyhydroxides, r²SCAN's were 14% (0.16 eV) off on average, mostly too small, which passes our bar of 25%. LAK's and HSE06's were 12% off. In amorphous InGaZnO₄, ZnGa₂O₄ and ZnAl₂O₄, seven separations of O 1s from a metal's line, less the same in that metal's own oxide, were 92% (0.23 eV) off in r²SCAN, which misses that bar, though the sources themselves scatter by 0.1 to 0.3 eV. The shifts of metal–metal bonds in GaSe and InSe had the right sign and were 33% too small, but are too few for a test. No shift at a vacancy or a hydride was checked.", "series": "XPS shifts: pairs of H in oxygen vacancies in amorphous Ga–Zn oxide (Ga:Zn = 1:1)", "cell": {"name": "cell 7, site 116", "atoms_with_no_defect": "Ga36 Zn36 O90", "side_Å": 12.69, "film's_density_g/cm³": 5.17}, "charge": "0", "hydrogen_is": "two H on metals", "metals_about_the_vacant_site_in_the_perfect_film": "Ga2Zn", "atoms_within_4_Å_of_the_defect_or_described_below,_by_their_numbers_in_this_cell,_xyz_in_Å": "the vacant site: -0.17 -1.40 0.21; H 161: 0.00 0.00 0.00; H 162: 0.26 -2.16 0.33; Ga 9: -1.53 0.12 -0.18; Ga 8: 0.81 -1.63 1.73; Zn 60: 0.15 -2.81 -1.36; O 97: -1.92 1.51 1.05; O 122: -0.65 -0.66 2.72; O 138: -1.76 0.14 -2.04; O 156: 0.39 -3.04 2.92; O 90: 1.74 -3.95 -1.14; O 76: 2.73 -2.71 1.50; O 102: 0.82 -1.40 -2.49; O 126: -3.07 -0.84 0.32; Ga 12: -0.18 0.04 -2.99; O 125: -1.70 -3.51 -1.51; O 74: 1.96 -0.27 2.27; O 154: -0.26 -5.13 0.35; Ga 21: -1.32 1.08 2.76; O 110: 0.73 1.60 -2.74; Ga 24: 3.09 -3.85 0.11; Zn 45: 0.17 -4.96 2.27; Ga 35: -2.04 -4.66 -0.02; O 109: -0.40 3.61 -0.80; Zn 46: -3.46 -2.09 1.80; Ga 5: 0.84 -5.60 -1.11; Ga 18: -0.94 -2.07 3.92; Ga 1: -0.57 2.91 -2.45; Zn 53: -1.69 3.41 0.60; O 114: 2.85 2.52 -1.04; Zn 57: 2.45 -3.55 3.31; Ga 26: 1.58 1.04 3.52", "atoms": [{"line": "O 1s of atom 102", "is": "the most changed O within 4 Å", "neighbours_(and_how_many_O_each_metal_has)": "Ga at 1.83 Å (4 O), Ga at 1.87 Å (4 O), Zn at 1.93 Å (3 O)", "from_the_defect_Å": 2.88, "in_the_perfect_film": "Ga at 1.81 Å (4 O), Ga at 1.84 Å (4 O), Zn at 1.95 Å (4 O)", "moved_from_there_Å": 0.09, "initial-state_shift_in_r²SCAN_eV": 0.27, "of_which_the_change_from_the_perfect_film_eV": 0.35, "shift_with_the_hole_eV": {"r²SCAN": 0.45, "LAK": 0.45, "HSE06": 0.47}}, {"line": "Ga 2p of atom 9", "is": "the nearest metal to an H on metal", "neighbours": "O at 1.87, 1.88 and 1.90 Å; H at 1.54 Å; nearest metal Zn at 3.08 Å", "from_the_defect_Å": 1.54, "in_the_perfect_film": "O at 1.84, 1.84, 1.86 and 1.87 Å; nearest metal Zn at 3.13 Å", "moved_from_there_Å": 0.31, "initial-state_shift_in_r²SCAN_eV": 0.21, "of_which_the_change_from_the_perfect_film_eV": 0.0, "shift_with_the_hole_eV": {"r²SCAN": 0.1, "LAK": 0.11, "HSE06": 0.08}}, {"line": "Ga 2p of atom 8", "is": "the nearest metal to an H on metal", "neighbours": "O at 1.86, 1.89, 2.02 and 2.21 Å; H at 1.59 Å; nearest metal Ga at 2.84 Å", "from_the_defect_Å": 1.59, "in_the_perfect_film": "O at 1.83, 1.86, 1.89, 1.99 and 2.22 Å; nearest metal Ga at 2.87 Å", "moved_from_there_Å": 0.2, "initial-state_shift_in_r²SCAN_eV": 0.5, "of_which_the_change_from_the_perfect_film_eV": 0.29, "shift_with_the_hole_eV": {"r²SCAN": 0.28, "LAK": 0.33, "HSE06": 0.29}}], "other_atoms_within_4_Å": {"columns": "the atom (and its neighbours), its distance from the defect in Å, its initial-state shift in r²SCAN, and the change in that from the perfect film, in eV", "rows": ["Zn 60 (3 O and 1 H, was 4 O) 1.81 0.77 0.81", "O 97 (Ga2Zn2, was Ga2Zn) 2.66 0.20 -0.04", "O 122 (Ga3) 2.67 0.20 0.15", "O 138 (Ga2Zn) 2.69 0.08 -0.11", "O 156 (Ga2Zn2) 2.74 0.01 -0.03", "O 90 (Ga2Zn) 2.75 0.06 0.10", "O 76 (Ga2Zn2) 2.79 0.51 -0.04", "O 126 (GaZn3) 2.95 0.29 -0.25", "Ga 12 (4 O) 3.00 -0.09 0.06", "O 125 (Ga2Zn) 3.01 0.47 0.21", "O 74 (Ga2Zn) 3.02 0.25 0.07", "O 154 (Ga2Zn) 3.02 0.17 0.09", "Ga 21 (4 O) 3.24 0.16 0.04", "O 110 (Ga2Zn) 3.25 -0.40 -0.06", "Ga 24 (4 O) 3.30 0.56 0.04", "Zn 45 (4 O) 3.41 0.01 0.03", "Ga 35 (4 O) 3.42 0.18 0.09", "O 109 (GaZn2) 3.71 -0.54 -0.04", "Zn 46 (4 O) 3.72 0.40 -0.09", "Ga 5 (4 O) 3.78 -0.04 0.09", "Ga 18 (4 O) 3.79 0.16 0.12", "Ga 1 (4 O) 3.84 -0.41 -0.01", "Zn 53 (4 O) 3.85 -0.33 -0.05", "O 114 (Zn4) 3.94 -0.47 0.02", "Zn 57 (5 O, was 4 O) 3.96 0.34 -0.07", "Ga 26 (4 O) 3.99 0.10 0.05"]}, "initial-state_shifts_in_r²SCAN_of_the_cell's_89_O": {"mean_change_from_the_perfect_film_of_the_14_within_4_Å_eV": 0.03, "greatest_eV": {"here": 0.79, "at_the_same_sites_in_the_perfect_film": 0.78}, "number_over_+0.8_eV": {"here": 0, "at_the_same_sites_in_the_perfect_film": 0}}, "mean_seconds_for_one_hole_on_16_vCPUs,_with_the_last_two_starting_from_r²SCAN's_orbitals": {"the start in PBEsol": 275, "r²SCAN": 309, "LAK": 355, "HSE06": 2630}, "run_times": ["r²SCAN ground state, with core levels and field gradients, in VASP, 2 runs (162 to 163 atoms): 645 to 688 s each on 16 vCPUs (AMD EPYC, Intel Xeon).", "single points with a core hole in r²SCAN, then LAK, then HSE06, in VASP, 3 runs (163 atoms): 2,531 to 4,148 s each on 16 vCPUs (AMD EPYC, Intel Xeon).", "LAK ground state, with core levels and field gradients, in VASP (163 atoms): 617 s on 16 vCPUs (AMD EPYC).", "HSE06 ground state, with core levels and field gradients, in VASP (163 atoms): 2,847 s on 16 vCPUs (AMD EPYC)."]}